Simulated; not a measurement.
{"formula": "MgHfN2", "space_group": "Pnma", "property": "spin–orbit splittings at the band edges", "method": {"name": "r²SCAN with spin–orbit coupling", "program": "dft", "known_error": "In our tests on 11 semiconductors with no atom heavier than tellurium, r²SCAN's split-off energies were typically 5% under the measured ones (in Carrier and Wei, arXiv:cond-mat/0403409), while its gaps are usually too narrow, and its spin splittings have had only one test against measurement (Sakano et al., arXiv:1205.3005)."}, "notes": ["The bands, and so the gap, were made self-consistent with spin–orbit coupling, with no atom moved.", "The crystal has an inversion, which with time reversal keeps every level twofold, so no band's spins are split.", "Coordinates of k are in the reciprocal axes of the conventional cell.", "The remaining notes are on the crystal's structure and ground state.", "The gap in r²SCAN is typically 20 to 30% too narrow, by our tests."], "values": {"r²SCAN_gap_without_the_coupling_eV": 1.98, "r²SCAN_gap_with_the_coupling_eV": 1.98, "valence_top_at": "Γ", "conduction_bottom_at": "near k = (0, 0, 0.25)", "valence_spin_splitting_meV": 0, "valence_spin_splitting_coefficient_α_eV_Å": 0, "conduction_spin_splitting_meV": 0, "conduction_spin_splitting_coefficient_α_eV_Å": 0}, "structure": {"cell": {"a": 6.368, "b": 4.419, "c": 7.386}, "sites": [["Mg", "4c", 0.0783, 0.25, 0.1187], ["Hf", "4c", 0.0878, 0.25, 0.6304], ["N", "4c", 0.4157, 0.25, 0.632], ["N", "4c", 0.4206, 0.25, 0.1152]], "relaxed_in": "r²SCAN", "starting_structure": "a calculated one from the Alexandria database"}, "ground_state": {"method": "r²SCAN", "program": "dft", "energy_above_hull_meV_per_atom": 49, "magnetic_order": "none"}, "notes_on_the_results": {"notes": ["Without the coupling, neither edge is a threefold level that lies clear of the other bands, so no split-off energy is given.", "The remaining notes are on the crystal's structure and ground state.", "The crystal lies 49 meV per atom above another structure of this formula, one built by analogy with a form of MgZrN₂, in space group I4_1/amd."]}, "run_times": {"this_property": ["r²SCAN+SOC single point with band energies (16 atoms, 54 k-points, with a search for the band edges over many further k-points): 15 s on 16 vCPUs (AMD EPYC)."]}}